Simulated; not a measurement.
{"formula": "C", "space_group": "Fd-3m", "property": "a dopant's or impurity's charge states, levels and formation energy", "of": {"defect": "Li on C's site"}, "series": ["Guests on C's site in C (Fd-3m)", "Li on C's site in different crystals"], "results": {"r²SCAN": {"method": {"name": "r²SCAN supercell at one k-point, searched from several starting structures in PBEsol, corrected for its size, and set against HSE06's band edges, with the energies of the states that are stable or nearly so from a larger supercell of 280 atoms", "program": "VASP 6.6.1 for the supercells and the alignment of the band edges, and our DFT code for the host's permittivities, gap in HSE06 and competing phases, with our own scripts for the search, the relaxations and the size correction", "known_error": "As it's run here, against 16 measured levels of s and p elements on a site (12 in Si or Ge), this method was 0.09 eV off on average, or 7% of the gap (34% at worst), where guessing mid-gap is 31% off. That passed our mark. It gave no value for 2 more. The tests of the method as it's run here weren't blind: the calculation, and our rules for which values count, were refined after results on those cases had been seen, though nothing was fitted to them. Formation energies were checked only for 8 interstitial 3d metals in Si, and were 0.43 eV (16%) from measured ones on average, and mostly too low.", "formation_energies": "They are VASP's, all lowered by 0.07 eV, which is our DFT code's difference from it on single points at a charge of −1, each with its own elements. That is because VASP's PAW files here are lighter."}, "values": {"host_band_gap_in_HSE06_eV": 5.3, "stable_charges": [1, 0, -1, -2, -3], "transition_levels": [{"charges": "+1/0", "above_valence_band_eV": 1.1, "below_conduction_band_eV": 4.2}, {"charges": "0/-1", "above_valence_band_eV": 2.51, "below_conduction_band_eV": 2.79}, {"charges": "-1/-2", "above_valence_band_eV": 3.44, "below_conduction_band_eV": 1.86}, {"charges": "-2/-3", "above_valence_band_eV": 4.47, "below_conduction_band_eV": 0.83}], "formation_energy_with_fermi_level_at_valence_band_top_eV": {"+2": 7.69, "+1": 7.36, "0": 8.46, "-1": 10.98, "-2": 14.42, "-3": 18.88}, "formation_energy_with_fermi_level_in_mid_gap_eV": 8.33, "growth_for_these_energies": {"favours_the_defect": "most", "chemical_potentials_from_elements_at_0_K_eV": {"Li": -0.26, "C": 0.12}, "in_equilibrium_with": ["solid Li₄C₃ from OQMD"]}, "unpaired_electrons": {"+1": 2, "0": null, "-1": null, "-2": 1, "-3": 0}}, "bader_charges": {"method": "Bader's partition of r²SCAN's density in our DFT code, on VASP's structures and spins, in units of e. They are usually much smaller than formal charges.", "by_the_cell's_charge": {"+1": {"guest": 0.81, "atom_that_it_replaces": 0.0, "nearest_neighbours": [{"element": "C", "count": 3, "mean_charge": -0.24, "in_the_perfect_crystal": 0.0}]}, "0": {"guest": 0.8, "atom_that_it_replaces": 0.0, "nearest_neighbours": [{"element": "C", "count": 4, "mean_charge": -0.24, "in_the_perfect_crystal": 0.0}]}, "−1": {"guest": 0.78, "atom_that_it_replaces": 0.0, "nearest_neighbours": [{"element": "C", "count": 4, "mean_charge": -0.25, "in_the_perfect_crystal": 0.0}]}, "−2": {"guest": 0.77, "atom_that_it_replaces": 0.0, "nearest_neighbours": [{"element": "C", "count": 4, "mean_charge": -0.24, "in_the_perfect_crystal": 0.0}]}, "−3": {"guest": 0.77, "atom_that_it_replaces": 0.0, "nearest_neighbours": [{"element": "C", "count": 4, "mean_charge": -0.23, "in_the_perfect_crystal": 0.0}]}}}, "second_code": {"method": "Our DFT code repeated the stable states in r²SCAN as single points on VASP's structures and spins, with its own PAW files and its own energies of the elements. It then searched each for a lower electronic state, with the spin free and the atoms held. The structures, the band edges, any change in a larger supercell and any hydrogen-like estimate are taken from the first calculation, so those aren't checked.", "levels_above_valence_band": {"(+1/0)": {"VASP_eV": 1.1, "dft_eV": 1.11, "difference_as_percent_of_the_gap": 0.1}, "(0/−1)": {"VASP_eV": 2.51, "dft_eV": 2.49, "difference_as_percent_of_the_gap": -0.4}, "(−1/−2)": {"VASP_eV": 3.44, "dft_eV": 3.43, "difference_as_percent_of_the_gap": -0.3}, "(−2/−3)": {"VASP_eV": 4.47, "dft_eV": 4.46, "difference_as_percent_of_the_gap": -0.1}}, "formation_energy_from_the_elements_in_mid_gap": {"VASP_eV": 8.01, "dft_eV": 7.95, "difference_as_percent": -0.8}, "search_by_charge": {"+1": "It found no state more than 0.05 eV lower.", "0": "It found no state more than 0.05 eV lower.", "−1": "It found no state more than 0.05 eV lower.", "−2": "It found no state more than 0.05 eV lower.", "−3": "It found no state more than 0.05 eV lower."}}, "g0w0": {"method": "Our DFT code ran G₀W₀ from r²SCAN, without spin–orbit coupling, on the host's own cell, with a k-mesh of 6×6×6, and on the defect's closed shells, with the supercell's 128 sites and one k-point. A closed shell's quasiparticle gives the level with the atoms held, and our own code corrects that for the cell's size, taking its charge as a point. VASP's energy of the relaxation that follows is added where an electron leaves, and subtracted where one arrives. A level that takes several electrons at once is the mean of its steps. These levels weren't converged in the cell's size or checked against measurements, and a d or f level can depend strongly on the functional from which G₀W₀ starts.", "host's_gap_eV": 5.78, "levels": {"(−2/−3)": {"r²SCAN's_level_as_percent_of_HSE06's_gap": 84, "G₀W₀'s_level_above_its_valence_band_eV": 4.73, "as_percent_of_its_gap": 82, "steps": [{"from_charge": -3, "to_charge": -2, "G₀W₀'s_level_with_the_atoms_held_eV": 4.84, "r²SCAN's_relaxation_energy_eV": 0.17, "change_in_a_larger_supercell_eV": -0.28}]}}}}, "HSE06": {"method": {"name": "HSE06 supercell at one k-point, with the atoms relaxed from where r²SCAN left them after a search in PBEsol, and corrected for its size, with r²SCAN's changes of energy in a larger supercell of 280 atoms", "program": "Our DFT code, after the semilocal runs in VASP 6.6.1, with our own scripts for the search, the relaxations and the size correction", "known_error": "As it's run here, against 18 measured levels of s and p elements on a site (13 in Si or Ge), this method was 0.08 eV off on average, or 9% of the gap (36% at worst), and mostly too high, where guessing mid-gap is 32% off. That passed our mark. The tests of the method as it's run here weren't blind: the calculation, and our rules for which values count, were refined after results on those cases had been seen, though nothing was fitted to them."}, "values": {"host_band_gap_eV": 5.3, "stable_charges": [1, 0, -1, -2, -3], "transition_levels": [{"charges": "+1/0", "above_valence_band_eV": 0.92, "below_conduction_band_eV": 4.38}, {"charges": "0/-1", "above_valence_band_eV": 2.39, "below_conduction_band_eV": 2.91}, {"charges": "-1/-2", "above_valence_band_eV": 3.29, "below_conduction_band_eV": 2.0}, {"charges": "-2/-3", "above_valence_band_eV": 4.34, "below_conduction_band_eV": 0.96}], "capture_of_a_carrier": {"charge_before": 0, "captures": "electron", "zero_phonon_line_eV": 2.91, "relaxation_energy_eV": 0.17, "mean_phonon_energy_meV": 124, "huang_rhys_factor": 1.4, "classical_barrier_to_nonradiative_capture_eV": 10.91, "emission_peak_if_radiative_eV": 2.73, "emission_width_at_300_K_eV": 0.35}}}, "DD-RSH-CAM": {"method": {"name": "DD-RSH-CAM supercell at one k-point, with the atoms relaxed from where r²SCAN left them after a search in PBEsol, and corrected for its size, with r²SCAN's changes of energy in a larger supercell of 280 atoms", "program": "Our DFT code, after the semilocal runs in VASP 6.6.1, with our own scripts for the search, the relaxations and the size correction", "known_error": "As it's run here, against 16 measured levels of s and p elements on a site (13 in Si or Ge), this method was 0.10 eV off on average, or 10% of the gap (42% at worst), and mostly too high, where guessing mid-gap is 31% off. That passed our mark. It gave no value for 2 more. The tests of the method as it's run here weren't blind: the calculation, and our rules for which values count, were refined after results on those cases had been seen, though nothing was fitted to them."}, "values": {"host_band_gap_eV": 5.56, "stable_charges": [1, 0, -1, -2, -3], "transition_levels": [{"charges": "+1/0", "above_valence_band_eV": 1.09, "below_conduction_band_eV": 4.46}, {"charges": "0/-1", "above_valence_band_eV": 2.59, "below_conduction_band_eV": 2.97}, {"charges": "-1/-2", "above_valence_band_eV": 3.48, "below_conduction_band_eV": 2.08}, {"charges": "-2/-3", "above_valence_band_eV": 4.5, "below_conduction_band_eV": 1.06}], "capture_of_a_carrier": {"charge_before": 0, "captures": "electron", "zero_phonon_line_eV": 2.97, "relaxation_energy_eV": 0.17, "mean_phonon_energy_meV": 126, "huang_rhys_factor": 1.3, "classical_barrier_to_nonradiative_capture_eV": 11.6, "emission_peak_if_radiative_eV": 2.8, "emission_width_at_300_K_eV": 0.35}}}}, "formation_energy_from_the_elements_in_mid_gap": {"about": "The guest comes from its element at 0 K, and any atom that it replaces returns to its own, so no compound limits their chemical potentials. The Fermi level is in the middle of HSE06's gap, and each method has its own lowest charge there. The elements have r²SCAN's structures and magnetic orders in each method, but for weak moments and moves worth under 0.05 eV, and any change that r²SCAN found in a larger supercell is added in each. Unless it's noted otherwise, the r²SCAN and rev-vdW-DF2 values are VASP's, shifted by our DFT code's difference from it on single points in r²SCAN. The HSE06 value comes from the same code and supercells as its levels, with no dispersion forces. The rev-vdW-DF2 value comes from single points in VASP on r²SCAN's structures and spins, at each charge within 0.5 eV of the lowest in r²SCAN. HSE06's and rev-vdW-DF2's formation energies haven't been checked against measurements.", "r²SCAN": {"program": "VASP, shifted towards our DFT code", "charge": -1, "energy_eV": 7.95}, "HSE06": {"program": "our DFT code", "charge": -1, "energy_eV": 8.38, "by_charge_with_fermi_level_at_valence_band_top_eV": {"+1": 7.72, "0": 8.64, "−1": 11.03, "−2": 14.33, "−3": 18.66}}, "rev-vdW-DF2": {"program": "VASP, shifted towards our DFT code", "charge": -1, "energy_eV": 7.88}, "agreement": {"on_the_sign": "they agree", "spread_eV": 0.5, "spread_as_percent_of_the_mean_size": 6}}, "explaining_quantities": {"about": "These are for the first supercell, and the charges that came out stable, except those whose energy is only an estimate. Each functional relaxes from the last one's structure, and stops once it's predicted to gain under 8 meV more (16 in r²SCAN, after its first step), so distances may be a few hundredths of an Å off its own minimum, or still the last one's. One k-point can split bonds that should be equal, by as much as 6% for a soft centre in a narrow gap, and so a splitting of that size doesn't show a real distortion. A guest's move off its site may be false too. Orbitals are Kohn–Sham ones at the supercell's one k-point, which misses the band edges, and count from that functional's own valence-band top with no correction for the cell's charge, so they aren't transition levels. The nearest atoms needn't all be bonded.", "host_band_edges_on_r²SCAN's_structure_with_the_mean_potentials_aligned": {"r²SCAN": {"valence_band_top_eV": 0.0, "conduction_band_bottom_eV": 4.33}, "HSE06": {"valence_band_top_eV": -0.6, "conduction_band_bottom_eV": 4.7}}, "host_static_permittivity_in_r²SCAN_principal_values": [5.8, 5.8, 5.8], "r²SCAN": {"moments_and_shares": "within VASP's atomic spheres", "nearest_atoms_of_the_replaced_atom_Å": {"C": [1.54, 1.54, 1.54, 1.54]}, "by_charge": {"+1": {"nearest_atoms_Å": {"C": [1.72, 1.72, 1.74, 2.1]}, "guest_off_its_site_Å": 0.47, "largest_move_of_a_host_atom_Å": 0.29, "the_cell's_moment_μB": 2, "moment_on_the_guest_μB": 0.27, "highest_filled_orbital": {"eV": -0.15, "percent_on_the_guest": 7}, "lowest_empty_orbital": {"eV": 1.26, "percent_on_the_guest": 16}}, "0": {"is_settled": false, "nearest_atoms_Å": {"C": [1.75, 1.76, 1.77, 1.77]}, "guest_off_its_site_Å": 0.07, "largest_move_of_a_host_atom_Å": 0.25, "the_cell's_moment_μB": 3, "moment_on_the_guest_μB": 0.32, "highest_filled_orbital": {"eV": 0.57, "percent_on_the_guest": 9}, "lowest_empty_orbital": {"eV": 1.63, "percent_on_the_guest": 17}}, "-1": {"is_settled": false, "no_atom_moved_in_this_functional": true, "nearest_atoms_Å": {"C": [1.69, 1.69, 1.8, 1.81]}, "guest_off_its_site_Å": 0.15, "largest_move_of_a_host_atom_Å": 0.23, "the_cell's_moment_μB": 2, "moment_on_the_guest_μB": 0.19, "highest_filled_orbital": {"eV": 1.53, "percent_on_the_guest": 19}, "lowest_empty_orbital": {"eV": 2.1, "percent_on_the_guest": 16}}, "-2": {"nearest_atoms_Å": {"C": [1.69, 1.69, 1.69, 1.83]}, "guest_off_its_site_Å": 0.15, "largest_move_of_a_host_atom_Å": 0.2, "the_cell's_moment_μB": 1, "moment_on_the_guest_μB": 0.08, "highest_filled_orbital": {"eV": 2.13, "percent_on_the_guest": 18}, "lowest_empty_orbital": {"eV": 2.68, "percent_on_the_guest": 13}}, "-3": {"nearest_atoms_Å": {"C": [1.71, 1.71, 1.72, 1.72]}, "guest_off_its_site_Å": 0.01, "largest_move_of_a_host_atom_Å": 0.18, "the_cell's_moment_μB": 0, "highest_filled_orbital": {"eV": 2.63, "percent_on_the_guest": 16}, "lowest_empty_orbital": {"eV": 5.23, "percent_on_the_guest": 0}}}}, "HSE06": {"moments_and_shares": "Hirshfeld's and Voronoi's, in our DFT code", "nearest_atoms_of_the_replaced_atom_Å": {"C": [1.54, 1.54, 1.54, 1.54]}, "by_charge": {"+1": {"nearest_atoms_Å": {"C": [1.72, 1.72, 1.74, 2.13]}, "guest_off_its_site_Å": 0.47, "largest_move_of_a_host_atom_Å": 0.29, "the_cell's_moment_μB": 2, "moment_on_the_guest_μB": 0.11, "highest_filled_orbital": {"eV": -0.13, "percent_on_the_guest": 5}, "lowest_empty_orbital": {"eV": 1.92, "percent_on_the_guest": 11}}, "0": {"nearest_atoms_Å": {"C": [1.75, 1.75, 1.78, 1.79]}, "guest_off_its_site_Å": 0.1, "largest_move_of_a_host_atom_Å": 0.26, "the_cell's_moment_μB": 3, "moment_on_the_guest_μB": 0.15, "highest_filled_orbital": {"eV": 0.59, "percent_on_the_guest": 7}, "lowest_empty_orbital": {"eV": 2.31, "percent_on_the_guest": 11}}, "-1": {"nearest_atoms_Å": {"C": [1.68, 1.68, 1.8, 1.81]}, "guest_off_its_site_Å": 0.14, "largest_move_of_a_host_atom_Å": 0.22, "the_cell's_moment_μB": 2, "moment_on_the_guest_μB": 0.1, "highest_filled_orbital": {"eV": 1.66, "percent_on_the_guest": 12}, "lowest_empty_orbital": {"eV": 2.81, "percent_on_the_guest": 11}}, "-2": {"nearest_atoms_Å": {"C": [1.69, 1.69, 1.7, 1.83]}, "guest_off_its_site_Å": 0.13, "largest_move_of_a_host_atom_Å": 0.2, "the_cell's_moment_μB": 1, "moment_on_the_guest_μB": 0.04, "highest_filled_orbital": {"eV": 2.28, "percent_on_the_guest": 12}, "lowest_empty_orbital": {"eV": 3.44, "percent_on_the_guest": 9}}, "-3": {"nearest_atoms_Å": {"C": [1.71, 1.71, 1.72, 1.72]}, "guest_off_its_site_Å": 0.01, "largest_move_of_a_host_atom_Å": 0.18, "the_cell's_moment_μB": 0, "highest_filled_orbital": {"eV": 2.74, "percent_on_the_guest": 11}, "lowest_empty_orbital": {"eV": 6.24, "percent_on_the_guest": 0}}}}, "DD-RSH-CAM": {"moments_and_shares": "Hirshfeld's and Voronoi's, in our DFT code", "nearest_atoms_of_the_replaced_atom_Å": {"C": [1.54, 1.54, 1.54, 1.54]}, "by_charge": {"+1": {"nearest_atoms_Å": {"C": [1.72, 1.72, 1.73, 2.13]}, "guest_off_its_site_Å": 0.47, "largest_move_of_a_host_atom_Å": 0.28, "the_cell's_moment_μB": 2, "moment_on_the_guest_μB": 0.12, "highest_filled_orbital": {"eV": -0.16, "percent_on_the_guest": 5}, "lowest_empty_orbital": {"eV": 2.32, "percent_on_the_guest": 11}}, "0": {"nearest_atoms_Å": {"C": [1.74, 1.75, 1.78, 1.79]}, "guest_off_its_site_Å": 0.09, "largest_move_of_a_host_atom_Å": 0.26, "the_cell's_moment_μB": 3, "moment_on_the_guest_μB": 0.15, "highest_filled_orbital": {"eV": 0.54, "percent_on_the_guest": 7}, "lowest_empty_orbital": {"eV": 2.7, "percent_on_the_guest": 12}}, "-1": {"nearest_atoms_Å": {"C": [1.68, 1.68, 1.8, 1.8]}, "guest_off_its_site_Å": 0.14, "largest_move_of_a_host_atom_Å": 0.21, "the_cell's_moment_μB": 2, "moment_on_the_guest_μB": 0.1, "highest_filled_orbital": {"eV": 1.65, "percent_on_the_guest": 13}, "lowest_empty_orbital": {"eV": 3.18, "percent_on_the_guest": 11}}, "-2": {"nearest_atoms_Å": {"C": [1.69, 1.69, 1.7, 1.83]}, "guest_off_its_site_Å": 0.13, "largest_move_of_a_host_atom_Å": 0.19, "the_cell's_moment_μB": 1, "moment_on_the_guest_μB": 0.04, "highest_filled_orbital": {"eV": 2.26, "percent_on_the_guest": 12}, "lowest_empty_orbital": {"eV": 3.82, "percent_on_the_guest": 10}}, "-3": {"nearest_atoms_Å": {"C": [1.71, 1.71, 1.72, 1.72]}, "guest_off_its_site_Å": 0.01, "largest_move_of_a_host_atom_Å": 0.18, "the_cell's_moment_μB": 0, "highest_filled_orbital": {"eV": 2.69, "percent_on_the_guest": 11}, "lowest_empty_orbital": {"eV": 6.52, "percent_on_the_guest": 0}}}}}, "structure": {"host": {"relaxed_in": "r²SCAN", "relaxed_by": "our DFT code", "origin_choice": 2, "cell": {"a": 3.56}, "sites": [["C", "8a", 0.125, 0.125, 0.125]], "starting_structure": "a measured one from the Crystallography Open Database"}, "defect_in_r²SCAN": {"supercell_vectors_Å": [[7.119, -7.119, 0.0], [7.119, 0.0, 7.119], [0.0, -7.119, 7.119]], "the_16_nearest_atoms_from_the_guest_by_charge_Å": {"+1": [["C", 0.74, -1.34, 0.78], ["C", 0.74, 0.79, -1.34], ["C", -1.37, 0.76, 0.75], ["C", -1.25, -1.19, -1.2], ["C", 1.5, -0.27, 1.53], ["C", 1.49, 1.54, -0.27], ["C", -0.3, 1.53, 1.52], ["C", 2.38, 0.63, 0.62], ["C", 1.5, -2.06, -0.25], ["C", 0.59, 0.63, 2.41], ["C", 1.5, -0.25, -2.06], ["C", 0.59, 2.42, 0.62], ["C", -0.29, -2.06, 1.54], ["C", -0.29, 1.54, -2.06], ["C", -2.1, -0.25, 1.53], ["C", -2.1, 1.54, -0.26]], "0, not settled": [["C", 0.97, -1.04, 1.03], ["C", 0.96, 1.03, -1.05], ["C", -1.07, 1.0, 0.99], ["C", -1.07, -0.99, -1.01], ["C", 1.72, -0.01, 1.78], ["C", 1.72, 1.79, -0.02], ["C", 1.72, -1.79, -0.01], ["C", 1.72, 0.01, -1.8], ["C", -0.08, 1.78, 1.77], ["C", -0.06, -1.79, 1.78], ["C", -0.08, -1.78, -1.8], ["C", -0.06, 1.79, -1.8], ["C", -1.86, 0.01, 1.77], ["C", -1.86, -1.78, -0.02], ["C", -1.86, 1.79, 0.0], ["C", -1.86, -0.01, -1.8]], "-1, not settled": [["C", 0.85, 1.03, -1.04], ["C", 0.85, -1.04, 1.03], ["C", -1.14, 0.98, 0.99], ["C", -1.14, -0.99, -0.99], ["C", 1.64, 1.78, -0.03], ["C", 1.64, -0.03, 1.79], ["C", 1.64, -1.8, 0.02], ["C", 1.64, 0.02, -1.8], ["C", -0.15, 1.77, 1.77], ["C", -0.15, -1.78, -1.78], ["C", -0.13, 1.8, -1.81], ["C", -0.13, -1.81, 1.8], ["C", -1.93, 1.78, 0.0], ["C", -1.93, 0.0, 1.78], ["C", -1.93, -1.79, -0.01], ["C", -1.93, -0.01, -1.79]], "-2": [["C", 0.92, -1.1, 0.9], ["C", -1.11, 0.9, 0.91], ["C", 0.92, 0.9, -1.1], ["C", -1.06, -1.06, -1.06], ["C", -0.1, 1.69, 1.69], ["C", 1.71, 1.69, -0.12], ["C", 1.71, -0.12, 1.69], ["C", -0.05, -1.88, 1.7], ["C", -0.05, 1.7, -1.88], ["C", -1.87, 1.7, -0.06], ["C", -1.87, -0.06, 1.7], ["C", 1.71, -1.88, -0.06], ["C", 1.71, -0.06, -1.88], ["C", -0.08, -1.86, -1.86], ["C", -1.85, -1.86, -0.09], ["C", -1.85, -0.09, -1.86]], "-3": [["C", -0.97, 0.99, 0.99], ["C", -0.97, -0.99, -0.99], ["C", 1.0, 0.98, -0.98], ["C", 1.0, -0.98, 0.98], ["C", -1.77, 0.03, 1.78], ["C", -1.77, -0.03, -1.78], ["C", -1.77, -1.78, -0.03], ["C", -1.77, 1.78, 0.03], ["C", 0.04, -1.78, 1.77], ["C", 0.04, 1.78, -1.78], ["C", -0.01, -1.78, -1.78], ["C", -0.02, 1.78, 1.78], ["C", 1.8, -0.03, 1.78], ["C", 1.79, 0.03, -1.78], ["C", 1.8, -1.78, 0.03], ["C", 1.79, 1.78, -0.03]]}}}, "notes": {"on all the methods": ["Charges from +3 to −3 were calculated, in a supercell of 128 atoms whose images lie 10.1 Å apart. There, at one mean-value k-point, away from Γ, VASP relaxed 73 defect structures with PBEsol, and then, with r²SCAN, the best at each charge that the defect held. A relaxation stops, often at its first step in the second functional, once it is predicted to gain under 4 meV more in the first or 8 meV in the second (16 after its first step), and that gain is counted. One that runs out of steps may have up to 50 meV left. The size correction (after Kumagai and Oba) uses a static permittivity of 5.8. Of the structures in PBEsol, 40 began from random distortions, at charges of +2, +1, 0, −1, −2 and −3. Where PBEsol left other forms near the best there, the lowest few were relaxed in r²SCAN too. Last, two in PBEsol began from the best structure of a nearby charge. That stage, with its finds carried to nearby charges, lowered the first supercell's own state by 0.08 eV at +1.", "Only the nearest neighbours are listed, so longer bonds may be left out.", "Every value leaves out spin–orbit coupling, which in r²SCAN hardly changes the host's gap.", "The host was relaxed with its symmetry kept. On a coarser k-mesh that both codes took, VASP's gap with the supercell's PAW files differs from our DFT code's in HSE06 by −0.018 eV (−0.3%), and in DD-RSH-CAM by −0.009 eV (−0.2%).", "DD-RSH-CAM's share of exact exchange comes from the electronic permittivity in r²SCAN, and wasn't made self-consistent. Fitted to the screening in the random-phase approximation on r²SCAN's bands, its inverse range is 1.68 Å⁻¹.", "The search can still miss a lower structure. In 91 settled defects of a random sample, twelve further random starting structures at each charge that they held lowered the least energy at some Fermi level by over 0.1 eV in 11, in r²SCAN's first supercell. The median of those falls was 0.4 eV (17% of the gap), and the largest 1.9 eV. Counting unstable charges too, 27 of 424 states fell by over 0.1 eV. This record's values include no such further random structures.", "At a charge of +1, the stage with random starts replaced the search's earlier state, for a gain of under 0.5 eV. That earlier state didn't go on to any larger supercell or hybrid, where it could be the lower. ", "To scale any error here, 0.1 eV is 1.9% of this crystal's gap in HSE06. The tests and other runs of ours that the methods' notes cite mostly used earlier builds of the programs."], "on r²SCAN": ["Aligned by the mean electrostatic potential, HSE06's valence-band top lies 0.60 eV below r²SCAN's, and its conduction-band bottom 0.38 eV above r²SCAN's, whose gap is 4.33 eV with the supercell's settings. Unless it is said below, a deep level stays put while those edges move, so its depth changes by that edge's shift.", "With r²SCAN, VASP also relaxed the states that are stable or nearly so in a larger supercell, of 280 atoms whose images lie 12.8 Å apart, and corrected them likewise. That changed their energies by +0.04 eV at +1, −0.02 eV at 0, +0.07 eV at −1, −0.13 eV at −2 and −0.41 eV at −3. The results include those changes, while the structures and the relaxation that follows a capture are the first cell's. Any other charge takes the change of the nearest one that was repeated. Counting from the valence-band top, the first cell alone gave (+1/0) at 1.17 eV; (0/−1) at 2.42 eV; (−1/−2) at 3.64 eV; (−2/−3) at 4.75 eV. A still larger cell might move (−1/−2) and (−2/−3) by up to as much again, either way.", "At a charge of −3, it has 4 C at 1.71 Å, where C had 4 C at 1.54 Å. At a charge of −2, with one unpaired electron and 35% of the atoms' spin on one C, it has 4 C at 1.69 to 1.83 Å, where C had 4 C at 1.54 Å. At a charge of −1, with two unpaired electrons and 68% of the atoms' spin on four C and one Li, it has 4 C at 1.69 to 1.81 Å, where C had 4 C at 1.54 Å. At a charge of 0, with three unpaired electrons and 68% of the atoms' spin on four C and one Li, it has 4 C at 1.76 Å, where C had 4 C at 1.54 Å. At a charge of +1, with two unpaired electrons and 69% of the atoms' spin on four C and one Li, it has 3 C at 1.73 Å, where C had 4 C at 1.54 Å (of which 1 C is now 2.10 Å away), and lies 0.5 Å off the site.", "That makes the band 0.32 eV wide at half its height in the cold, and 0.32 eV at 300 K. Any error in HSE06's gap passes into these energies. Stiff modes rule the phonons' mean energy, so the Huang–Rhys factor is a lower bound. In our tests of an earlier version of this method in GaN, emission peaks were 0.15 to 0.9 eV too low, or 4 to 26% of its gap.", "The spin isn't settled, since in the first supercell, with one unpaired electron the charge of 0 lies only about 0.02 eV higher than with three; and with no unpaired electrons the charge of −1 lies only about 0.10 eV higher than with two.", "With the Fermi level at the valence-band top, the formation energy is 8.87 eV at a charge of +3. By these runs that charge is never stable, and in a larger cell the defect may not keep it.", "The size correction reaches 3.6 eV in the first supercell, so the energy at a charge of −2 and −3 is less sure. HSE06 often makes so wide a gap too narrow, by a few tenths of an eV or, in the widest, by over 2 eV, so levels may lie further from one edge or both than is given, and one just inside the true gap may be missed. The edges' error also passes into the formation energies of charged states, and of those with a shallow or localised carrier.", "The chemical potentials rest on energies at 0 K in r²SCAN, by our DFT code, of the elements, the host and any competing phases, each relaxed within its symmetry and searched for lower magnetic states in small cells. Those phases were picked from lists of known and predicted crystals by earlier calculations and learned potentials' estimates, so one may have been missed. Unmeasured cells that seem to be only the host with a little of the guest weren't counted.", "The potentials depend on a compound of which our lists have no measured structure. If it isn't really so stable, the defect would usually cost less.", "By these energies, which may misrank them, this crystal lies at least 115 meV per atom above another form of its formula. Competing phases that are at least four fifths that formula were raised by as much for that part of their atoms, or that difference would count many times over.", "Carbon's chemical potential is diamond's own, counted from graphite."], "on HSE06": ["Our DFT code then relaxed the perfect cell and ten of the defect's structures in HSE06, on the same lattice. The perfect cell's atoms hardly moved. The valence-band top is the perfect cell's highest level, moved by HSE06's step from its k-point to the true top, and the gap of 5.3 eV is HSE06's by our DFT code.", "At each structure's end our DFT code searched for a lower electronic state, with the net spin free. The atoms were held in that search, so it can miss a state that is lower only once they have moved. For the states that count it found none more than 0.03 eV lower.", "With r²SCAN, VASP also relaxed the states that are stable or nearly so in a larger supercell, of 280 atoms whose images lie 12.8 Å apart, and corrected them likewise. That changed their energies by +0.04 eV at +1, −0.02 eV at 0, +0.07 eV at −1, −0.13 eV at −2 and −0.41 eV at −3. HSE06 wasn't run in that cell, and its energies at those charges are given the same changes. A still larger cell might move a level by up to as much again, either way. Any other charge takes the change of the nearest one that was repeated.", "As the Fermi level rises through the gap, the defect's charge goes from +1 to 0, then −1, then −2, then −3. (+1/0) lies 0.92 eV above the valence-band top and 4.38 eV below the conduction-band bottom. (0/−1) lies 2.39 eV above the valence-band top and 2.91 eV below the conduction-band bottom. (−1/−2) lies 3.29 eV above the valence-band top and 2.00 eV below the conduction-band bottom. (−2/−3) lies 4.34 eV above the valence-band top and 0.96 eV below the conduction-band bottom.", "Counting from the valence-band top, the study from r²SCAN's energies, in the same gap, has (+1/0) at 1.10 eV; (0/−1) at 2.51 eV; (−1/−2) at 3.44 eV; (−2/−3) at 4.47 eV.", "At a charge of −3, it has 4 C at 1.72 Å, where C had 4 C at 1.54 Å. At a charge of −2, with one unpaired electron and 37% of the atoms' spin on one C, it has 4 C at 1.69 to 1.83 Å, where C had 4 C at 1.54 Å. At a charge of −1, with two unpaired electrons and 56% of the atoms' spin on four C, it has 4 C at 1.68 to 1.81 Å, where C had 4 C at 1.54 Å. At a charge of 0, with three unpaired electrons and 54% of the atoms' spin on four C, it has 4 C at 1.75 to 1.79 Å, where C had 4 C at 1.54 Å. At a charge of +1, with two unpaired electrons and 57% of the atoms' spin on four C, it has 3 C at 1.73 Å, where C had 4 C at 1.54 Å (of which 1 C is now 2.13 Å away), and lies 0.5 Å off the site.", "The defect's own relaxation in HSE06 gained 0.03 eV at +3, 0.01 eV at +2, 0.01 eV at +1, 0.01 eV at 0, 0.01 eV at −1, 0.01 eV at −2 and 0.01 eV at −3.", "At a charge of 0 the defect can capture an electron from the conduction-band bottom, which frees 2.91 eV. The atoms then move, by 0.4 amu^½ Å in mass-weighted distance, and give 0.17 eV to phonons, so the emission peaks at 2.73 eV. That makes the band 0.34 eV wide at half its height in the cold, and 0.35 eV at 300 K. The two states' parabolas cross 10.9 eV up, which is the classical barrier to capture without light. Any error in HSE06's gap passes into these energies. Stiff modes rule the phonons' mean energy, so the Huang–Rhys factor is a lower bound. This hybrid's light, as it's calculated here, wasn't checked against measurement.", "HSE06 often makes so wide a gap too narrow, by a few tenths of an eV or, in the widest, by over 2 eV, so levels may lie further from one edge or both than is given, and one just inside the true gap may be missed."], "on DD-RSH-CAM": ["Our DFT code then relaxed the perfect cell and ten of the defect's structures in DD-RSH-CAM, on the same lattice. The perfect cell's atoms hardly moved. The valence-band top is the perfect cell's highest level, moved by DD-RSH-CAM's step from its k-point to the true top, and the gap of 5.6 eV is DD-RSH-CAM's by our DFT code. DD-RSH-CAM's share of exact exchange falls from 100% at short range to 17% at long range, which is the inverse of the crystal's electronic permittivity, and is half way between at 0.3 Å.", "At each structure's end our DFT code searched for a lower electronic state, with the net spin free. The atoms were held in that search, so it can miss a state that is lower only once they have moved. For the states that count it found none more than 0.03 eV lower.", "With r²SCAN, VASP also relaxed the states that are stable or nearly so in a larger supercell, of 280 atoms whose images lie 12.8 Å apart, and corrected them likewise. That changed their energies by +0.04 eV at +1, −0.02 eV at 0, +0.07 eV at −1, −0.13 eV at −2 and −0.41 eV at −3. DD-RSH-CAM wasn't run in that cell, and its energies at those charges are given the same changes. A still larger cell might move a level by up to as much again, either way. Any other charge takes the change of the nearest one that was repeated.", "As the Fermi level rises through the gap, the defect's charge goes from +1 to 0, then −1, then −2, then −3. (+1/0) lies 1.09 eV above the valence-band top and 4.46 eV below the conduction-band bottom. (0/−1) lies 2.59 eV above the valence-band top and 2.97 eV below the conduction-band bottom. (−1/−2) lies 3.48 eV above the valence-band top and 2.08 eV below the conduction-band bottom. (−2/−3) lies 4.50 eV above the valence-band top and 1.06 eV below the conduction-band bottom.", "Counting from the valence-band top, the study from r²SCAN's energies, in HSE06's gap of 5.3 eV, has (+1/0) at 1.10 eV; (0/−1) at 2.51 eV; (−1/−2) at 3.44 eV; (−2/−3) at 4.47 eV.", "At a charge of −3, it has 4 C at 1.71 Å, where C had 4 C at 1.54 Å. At a charge of −2, with one unpaired electron and 38% of the atoms' spin on one C, it has 4 C at 1.69 to 1.83 Å, where C had 4 C at 1.54 Å. At a charge of −1, with two unpaired electrons and 57% of the atoms' spin on four C, it has 4 C at 1.68 to 1.80 Å, where C had 4 C at 1.54 Å. At a charge of 0, with three unpaired electrons and 54% of the atoms' spin on four C, it has 4 C at 1.74 to 1.79 Å, where C had 4 C at 1.54 Å. At a charge of +1, with two unpaired electrons and 57% of the atoms' spin on four C, it has 3 C at 1.73 Å, where C had 4 C at 1.54 Å (of which 1 C is now 2.13 Å away), and lies 0.5 Å off the site.", "The defect's own relaxation in DD-RSH-CAM gained 0.05 eV at +3, 0.01 eV at +2, 0.01 eV at +1, 0.01 eV at 0, 0.01 eV at −1, 0.01 eV at −2 and 0.01 eV at −3.", "At a charge of 0 the defect can capture an electron from the conduction-band bottom, which frees 2.97 eV. The atoms then move, by 0.4 amu^½ Å in mass-weighted distance, and give 0.17 eV to phonons, so the emission peaks at 2.80 eV. By the forces that set off that motion, the phonons' mean energy is 126 meV, and so the Huang–Rhys factor is 1.3. That makes the band 0.34 eV wide at half its height in the cold, and 0.35 eV at 300 K. The two states' parabolas cross 11.6 eV up, which is the classical barrier to capture without light. Any error in DD-RSH-CAM's gap passes into these energies. Stiff modes rule the phonons' mean energy, so the Huang–Rhys factor is a lower bound. This hybrid's light, as it's calculated here, wasn't checked against measurement."]}, "run_times": ["HSE06 single point, with a search for lower states, in our DFT code, 2 runs (128 atoms): 14 s each on one H200.", "HSE06 relaxation, with a search for lower states, in our DFT code, 11 runs (128 atoms): 9 to 25 s each on one H200.", "HSE06 band edges of the host in our DFT code (2 atoms): 4 s on 16 vCPUs (AMD EPYC).", "DD-RSH-CAM single point, with a search for lower states, in our DFT code, 2 runs (128 atoms): 19 to 24 s each on one H200.", "DD-RSH-CAM relaxation, with a search for lower states, in our DFT code, 11 runs (128 atoms): 19 to 34 s each on one H200.", "DD-RSH-CAM band edges of the host in our DFT code (2 atoms): 6 s on 16 vCPUs (AMD EPYC).", "HSE06 single point of a reference in our DFT code, 2 runs (1 to 4 atoms): 16 s each on 8 vCPUs (AMD EPYC, Intel Xeon).", "r²SCAN single point, with a search for lower states, in our DFT code, 6 runs (128 atoms): 47 to 264 s each on 8 vCPUs (AMD EPYC, Intel Xeon).", "r²SCAN single point of a reference in our DFT code, 2 runs (1 to 4 atoms): 3 to 4 s each on 8 vCPUs (AMD EPYC).", "G₀W₀ of the host in our DFT code (2 atoms): 8 s on 16 vCPUs (AMD EPYC).", "G₀W₀ of a doped supercell in our DFT code (128 atoms): 106 s on 16 vCPUs (AMD EPYC)."]}